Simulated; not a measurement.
{"formula": "C", "space_group": "Fd-3m", "property": "relaxed structure and ground state", "method": {"name": "PBE0", "program": "dft", "in_general": "The crystal is relaxed with density functional theory in a plane-wave PAW code, using PBE0, a hybrid functional with a quarter of exact exchange, with spin. DFT starts from a learned potential's guess (PET-MAD or PET-OMat) where that lies near the starting structure, and from the starting structure too where the guess goes far. A few collinear magnetic orders are tried wherever a moment survives, and the relaxation keeps the starting symmetry unless such an order lowers it. All this is at 0 K, for perfectly ordered crystals, without zero-point energy, spin–orbit coupling, a Hubbard U or long-range dispersion forces. Here r²SCAN relaxes each crystal first and searches its magnetic orders. PBE0 then relaxes it again on a coarser k-mesh, and its energy is corrected to the usual mesh by the change that r²SCAN shows between the two. In HSE06, where we tested it, that leaves an error of about 2 meV per atom in an insulator, and up to 20 in a metal. Where both functionals give a crystal no moments and a gap of over 0.15 eV, and r²SCAN shows that the coarser mesh displaces its structure, that is corrected in the same way."}, "values": {"volume_Å3_per_atom": 5.57, "density_g_per_cm3": 3.58, "formation_energy_eV_per_atom": 0.057, "band_gap_eV": 6.08, "least_direct_gap_eV": 7.76, "magnetic_order": "none"}, "structure": {"origin_choice": 2, "cell": {"a": 3.545}, "sites": [["C", "8a", 0.125, 0.125, 0.125]], "relaxed_in": "PBE0", "starting_structure": "a measured one from the Crystallography Open Database", "before_relaxation": {"space_group": "Fd-3m", "origin_choice": 2, "cell": {"a": 3.567}, "sites": [["C", "8a", 0.125, 0.125, 0.125]]}}, "measured": ["Measured at 293 K: a = 3.567 Å (Houben et al., Journal of Applied Crystallography, 2023; COD 2300702). The relaxed volume is 1.8% smaller."], "notes_on_the_results": {"notes": ["Relaxed C: space group Fd-3m, 2 atoms in the primitive cell, 5.57 Å³ per atom, 3.58 g/cm³", "Neighbours: C has 4 C at 1.54 Å.", "Formation energy: 0.057 eV per atom, from graphite (space group P6_3/mmc).", "Magnetism: no moments.", "r²SCAN had relaxed the crystal to 5.64 Å³ per atom.", "Band gap (PBE0): 6.08 eV, indirect, from Γ to a point near k = (0.72, 0, 0). The least direct gap is 7.76 eV, at Γ. On this structure r²SCAN's gap is 4.39 eV, and its least direct gap is 5.93 eV. Here k is in the reciprocal axes of the conventional cell."]}, "run_times": {"this_calculation": ["r²SCAN single point, 4 runs (2 atoms): from 1 s (9×9×9 k-mesh, spin-polarised) to 1 s (6×6×6 k-mesh) on 4 vCPUs (Intel Xeon), summing to 4 s.", "r²SCAN relaxation (2 atoms, 9×9×9 k-mesh, 4 steps): 1 s on 4 vCPUs (Intel Xeon).", "PBE0 relaxation (2 atoms, 6×6×6 k-mesh, 4 steps): 3 s on 16 vCPUs (Intel Xeon).", "r²SCAN single point with band energies, 2 runs (2 atoms, 9×9×9 k-mesh): 1 s (bands at 146 k-points) and 1 s (bands at 8 k-points) on 4 vCPUs (Intel Xeon).", "PBE0 single point with band energies (2 atoms, 432 k-points, bands at 2 k-points): 2 s on 16 vCPUs (Intel Xeon).", "Together these used 1.8 vCPU-minutes."]}}